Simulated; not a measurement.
{"formula": "Mg3HgTe4", "space_group": "P-43m", "property": "point defect", "of": {"defect": "Te vacancy"}, "method": {"name": "r²SCAN+rVV10 supercell at one k-point, searched from several starting structures in PBEsol, corrected for its size, and set against HSE06's band edges", "program": "VASP 6.6.1, with our DFT code for the band edges and the permittivity, and pydefect 0.10.1 for the correction", "known_error": "Seven anion vacancies' levels were 0.6 eV from measured ones on average; formation energies were 0.5 eV off for Schottky and Frenkel pairs, nearly all in halides, and a like calculation of neutral oxygen vacancies was 0.8 eV off."}, "notes": ["Charges from +2 to 0 were calculated, in a supercell of 48 atoms whose images lie 11.2 Å apart. There, at one mean-value k-point, away from Γ, VASP relaxed eight defect structures with PBEsol, and then, with r²SCAN+rVV10, the best at each charge that the defect held. A relaxation stops, often at its first step in the second functional, once it is predicted to gain under 4 meV more in the first or 8 meV in the second, and that gain is counted. One that runs out of steps may have up to 50 meV left. The size correction (after Kumagai and Oba) uses a static permittivity of 10.0.", "Only the nearest neighbours are listed, so longer bonds may be left out.", "The remaining notes are on the crystal's structure and ground state.", "The gap in r²SCAN+rVV10 is typically 20 to 30% too narrow, by our tests.", "With spin–orbit coupling a gap in r²SCAN+rVV10 is usually too narrow, so it needn't be nearer the real one than the gap without."], "caution": "Some of these results are doubtful; see the notes after them.", "structure": {"cell": {"a": 6.459}, "sites": [["Mg", "3c", 0, 0.5, 0.5], ["Hg", "1a", 0, 0, 0], ["Te", "4e", 0.2538, 0.2538, 0.2538]], "relaxed_in": "r²SCAN+rVV10", "starting_structure": "a calculated one, made by putting other elements into a structure from the Materials Project or the Crystallography Open Database and relaxing it with the learned potential PET-OMat"}, "values": {"host_band_gap_eV": 1.99, "stable_charges": [2, 0], "further_charges_may_be_stable": true, "transition_levels": [{"charges": "+2/0", "above_valence_band_eV": 0.91, "below_conduction_band_eV": 1.07}], "formation_energy_with_fermi_level_at_valence_band_top_eV": {"+2": 0.49, "0": 2.32}, "formation_energy_with_fermi_level_in_mid_gap_eV": 2.32, "growth_for_these_energies": {"favours_the_defect": "most", "chemical_potentials_from_elements_at_0_K_eV": {"Te": -0.32}, "in_equilibrium_with": ["the phases into which the crystal would decompose, in its place", "elemental Hg", "solid HgTe from the Materials Project"]}, "opposite_growth": {"chemical_potentials_from_elements_at_0_K_eV": {"Te": -0.09}, "in_equilibrium_with": ["the phases into which the crystal would decompose, in its place", "solid MgTe from the Materials Project", "solid MgTe₂ from the Materials Project"], "adds_to_formation_energy_eV": 0.23}}, "ground_state": {"method": "r²SCAN+rVV10", "program": "our DFT code", "energy_above_hull_meV_per_atom": 10, "magnetic_order": "none"}, "notes_on_the_results": {"notes": ["Aligned by the mean electrostatic potential, HSE06's valence-band top lies 0.25 eV below r²SCAN+rVV10's, and its conduction-band bottom 0.18 eV above r²SCAN+rVV10's, whose gap is 1.55 eV with the supercell's settings. These values leave out spin–orbit coupling, which narrows the ground state's gap by 0.24 eV. Unless it is said below, a deep level stays put while those edges move, so its depth changes by that edge's shift.", "The level (+2/0) takes more than one electron at once (negative U), and there the charge +1 lies 0.42 eV higher with its electron self-trapped (and its self-interaction taken out).", "At a charge of +2, its 3 nearest Mg (at first 2.78 Å away) move about 0.7 Å outwards, and its nearest Hg (at first 2.84 Å away) moves about 0.75 Å outwards. At a charge of 0, one Hg atom nearby moves 1.6 Å towards the site, and then has 3 Mg at 3.17 to 3.69 Å and 3 Te at 3.31 to 3.36 Å.", "These energies put the crystal 10 meV per atom above its competing phases of other formulas, which is within the functional's error, so it is taken as level with them, which narrows the chemical potentials' range or fixes them.", "The following capture's numbers are only for information, and aren't settled, since one of its two states is never stable. At a charge of +1 the defect can capture a hole from the valence-band top, which frees 1.33 eV. The atoms then move, by 16.7 amu^½ Å in mass-weighted distance, and give 0.96 eV to phonons, so the emission peaks at 0.37 eV. Of that relaxation, 0.04 eV is the correction for the cell's size, mostly for the ions' polarisation beyond it. The motion and its forces are only those within the cell. By the forces that set off that motion, the phonons' mean energy is 10 meV, and so the Huang–Rhys factor is 93. That makes the band 0.23 eV wide at half its height in the cold, and 0.53 eV at 300 K. The two states' parabolas cross 0.04 eV up, which is the classical barrier to capture without light. Any error in HSE06's gap passes into these energies. This capture is at the level (+2/+1), 1.33 eV above the valence-band top and 0.65 eV below the conduction-band bottom. That isn't among the levels above, since the state at a charge of +1 misses being stable by 0.42 eV where it comes nearest. In that state the electron traps itself. 40% of its orbital is on one Hg, with 42% in all on three Te nearby. The Hg's 3 bonds to Te, of 2.76 Å, lengthen by 0.21 Å. The Hg moves 1.14 Å relative to those neighbours.", "No run was made at a negative charge, since the search stops where PBEsol shows no level of the defect's own for more electrons, so such a state isn't ruled out.", "With the Fermi level at the valence-band top, the formation energy is 1.82 eV at a charge of +1. By these runs that charge is never stable."]}, "run_times": {"this_property": ["Our DFT code, r²SCAN single point, 2 runs (8 atoms): 6 s (128 k-points) and 9 s (32 k-points) on 4 vCPUs (AMD EPYC).", "Our DFT code, r²SCAN single point with band energies, 3 runs (8 atoms): from 5 s (32 k-points, bands at 4 k-points) to 6 s (5×5×5 k-mesh, bands at 4 k-points) on 4 vCPUs, summing to 17 s.", "Our DFT code, HSE06 single point (8 atoms, 32 k-points): 12 s on 16 vCPUs (AMD EPYC).", "Our DFT code, r²SCAN DFPT Γ-point phonons, permittivity and Born charges with their ground state (8 atoms, 54 k-points, further k-points of its own for the field's response): 3.1 min on 4 vCPUs (Intel Xeon Platinum 8488C).", "pydefect, finite-size charge corrections, 10 runs: 2 to 3 s each on 4 vCPUs, summing to 23 s.", "Its runs, timed or not, include those on the perfect crystal, and any on an element, but not those behind its hull of competing phases."]}}